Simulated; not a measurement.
{"formula": "Bi2S3", "space_group": "Pnma", "property": "the elastic constants, and the bulk, shear and Young's moduli", "method": {"name": "small strains, starting from the crystal as relaxed in BLYP", "program": "our DFT code", "run_in": "BLYP", "as_run": ["Our DFT code strained the relaxed crystal, in BLYP."], "by_quantity": ["elastic constant C₁₁, elastic constant C₁₂, elastic constant C₁₃, elastic constant C₃₃, elastic constant C₄₄, elastic constant C₆₆: BLYP; from a calculation that gave no moduli"], "in_general": "The cell is strained slightly along each independent direction, its atoms are relaxed, and the elastic constants are read from the stresses, in the ground state's own method and magnetic order. The moduli are Hill's means for a dense polycrystal at 0 K. They say how a perfect crystal gives at first, and nothing of when it yields or breaks. Our DFT code, VASP or ABINIT gives the forces and stresses, and our own scripts fit the constants to them. Outside our DFT code they also relax the atoms, and they correct VASP's stress for its cutoff."}, "notes": ["Our DFT code strained the relaxed crystal, in BLYP."], "caution": "Some of these results are doubtful; see the notes after them.", "values": {"bulk_modulus_in_GPa": null, "shear_modulus_in_GPa": null, "Young's_modulus_in_GPa": null}, "structure": {"cell": {"a": 14.11, "b": 4.114, "c": 11.286}, "sites": [["Bi", "4c", 0.0355, 0.25, 0.1621], ["Bi", "4c", 0.3722, 0.25, 0.9641], ["S", "4c", 0.0391, 0.25, 0.6349], ["S", "4c", 0.187, 0.25, 0.3158], ["S", "4c", 0.385, 0.25, 0.542]], "relaxed_in": "BLYP", "starting_structure": "a measured one from the Crystallography Open Database"}, "notes_on_the_results": {"notes": ["Elastic constants in GPa (atoms relaxed under strains of about 1%, x along a and y in the plane of a and b): C₁₁ = 2.6, C₁₂ = 1.0, C₁₃ = 5.9, C₂₂ = 61.6, C₂₃ = 9.0, C₃₃ = 27.3, C₄₄ = 16.3, C₅₅ = 5.0, C₆₆ = −4.2.", "The crystal is mechanically unstable, and has no moduli: the strain ε₆ lowers its energy."], "on_the_method": {"caveats": ["The crystal is mechanically unstable, and has no moduli: the strain ε₆ lowers its energy.", "Its layers, chains or molecules are all but unbound in this functional, so its volume probably depends on where the relaxation stopped."]}}, "run_times": {"this_calculation": ["Our DFT code, BLYP relaxation in a fixed cell for the elastic constants, 7 runs (20 atoms, 36 k-points): from 11 s (3 steps) to 38 s (7 steps) on 16 vCPUs, summing to 3.0 min."]}}